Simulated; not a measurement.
{"formula": "BaZn(BO3)F", "space_group": "P-6", "property": "core-level shift in X-ray photoemission", "of": {"line": "F 1s", "reference": "LiF, in space group 225"}, "method": {"name": "r²SCAN without spin–orbit coupling, with a core electron taken out of one atom in a supercell of 42 atoms, and the valence electrons relaxed (ΔSCF). Our own script subtracts the reference crystal's result", "program": "VASP 6.6.1, with our DFT code and pydefect 0.10.1 for a charged supercell's images", "known_error": "We have set no line of F against a measurement. Counted from the valence band's top, O's line in four ionic oxides came out 1.1 to 1.4 eV too high in our tests, and any such error in the reference's line makes this shift too low, unless this crystal shares it."}, "notes": ["The hole leaves the supercell charged. The screening part includes a correction of +0.85 eV for its periodic images, with the electrons' permittivity of 2.8 to 3.0 that our DFT code gives in r²SCAN.", "Counted from the valence band's top, as the known error's measurements of such crystals are too, a shift tells as much of that top as of the atom's charge. Counted from the Fermi level, as most spectra are, the line would lie higher by up to that top's real distance from the conduction band. The top is r²SCAN's, whose error differs between kinds of state, so a small shift between two crystals with unlike tops may be the functional's.", "The reference is counted from its valence band's top, so the shift is higher than it would be from its Fermi level, by up to its gap. The reference's hole is corrected for its periodic images, and that is subtracted with it.", "A positive shift is a higher binding energy than the reference's. The initial-state part is from the level's depth in the ground state, and the screening part is positive where the hole is screened less well than in the reference. Satellites, vibrations and surfaces are left out.", "The level's depth is from the crystal's own cell, and the screening part from two runs of the supercell with the same settings, with the hole and without. There the hole's atom is a species of its own, and the others may have softer PAW files.", "The reference was calculated at its measured structure.", "The remaining notes are on the crystal's structure and ground state.", "The gap in r²SCAN is typically 20 to 30% too narrow, by our tests."], "structure": {"cell": {"a": 5.062, "c": 4.294}, "sites": [["Ba", "1a", 0, 0, 0], ["Zn", "1d", "1/3", "2/3", 0.5], ["B", "1f", "2/3", "1/3", 0.5], ["O", "3k", 0.3837, 0.074, 0.5], ["F", "1c", "1/3", "2/3", 0]], "relaxed_in": "r²SCAN", "starting_structure": "a measured one from the Crystallography Open Database"}, "values": {"binding_energy_shift_eV": 1.14, "initial_state_part_eV": 2.52, "screening_part_eV": -1.38, "counted_from": "the valence band's top", "reference_counted_from": "the valence band's top"}, "ground_state": {"method": "r²SCAN", "program": "our DFT code", "energy_above_hull_meV_per_atom": 8, "magnetic_order": "none"}, "notes_on_the_results": {"notes": ["Only the shift is given, since we have no measured line of the reference to set a scale."]}, "run_times": {"this_property": ["Our DFT code, r²SCAN DFPT permittivity and Born charges with their ground state (7 atoms, 150 k-points, further k-points of its own for the field's response): 13 s on 4 vCPUs (AMD EPYC).", "pydefect, image-charge correction, 2 runs: 2 s each on 4 vCPUs.", "Our DFT code, r²SCAN DFPT permittivity and Born charges with their ground state (2 atoms, 8×8×8 k-mesh, further k-points of its own for the field's response): 19 s on 4 vCPUs (Intel Xeon).", "Its runs, timed or not, include those on its reference."]}}